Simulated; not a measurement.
{"formula": "RbCrP2SeS6", "space_group": "C2", "property": "relaxed structure and formation energy", "method": {"name": "r²SCAN+rVV10", "program": "dft"}, "notes": ["The hull is built from a list of measured and predicted phases of these elements, in the same method. Most of those were relaxed by a learned potential and then loosely by DFT, which in a few left the potential's cell as it was.", "In our tests the cohesive energies of 22 transition metals missed by 0.4 eV per atom on average, and a compound carries its elements' errors in proportion.", "A label such as S1 counts that element's sites, in the structure's order.", "The formation energy is relative to bcc Rb, antiferromagnetic bcc Cr, black P (measured enthalpies usually start from red P or else from white P, which lies higher), trigonal Se and orthorhombic S₈.", "Our list of phases has no other structure of this formula, so none was compared.", "Its gap is called direct or indirect in the zone of the magnetic cell, which is twice as large as the crystal's primitive cell and folds its bands.", "Without a U, the gap in r²SCAN+rVV10 of a compound with moments on an open d shell can be several times too narrow.", "r²SCAN+rVV10 can choose the wrong magnetic order, or give one to a crystal that really has none."], "structure": {"cell": {"a": 8.735, "b": 9.525, "c": 6.526, "beta": 97.03}, "sites": [["Rb", "2a", 0, 0, 0], ["Cr", "2b", 0, 0.6174, 0.5], ["P", "4c", 0.206, 0.2689, 0.5805], ["Se", "2b", 0, 0.122, 0.5], ["S", "4c", 0.1436, 0.444, 0.7221], ["S", "4c", 0.1556, 0.6465, 0.2207], ["S", "4c", 0.1787, 0.7893, 0.6683]], "relaxed_in": "r²SCAN+rVV10", "before_relaxation": {"source": "a calculated one from the Open Quantum Materials Database", "space_group": "C2", "cell": {"a": 8.806, "b": 9.64, "c": 6.835, "beta": 97.04}, "sites": [["Rb", "2a", 0, 0, 0], ["Cr", "2b", 0, 0.5969, 0.5], ["P", "4c", 0.2086, 0.2508, 0.575], ["Se", "2b", 0, 0.1059, 0.5], ["S", "4c", 0.1492, 0.4273, 0.7083], ["S", "4c", 0.1546, 0.6275, 0.2347], ["S", "4c", 0.1735, 0.767, 0.662]]}}, "values": {"formation_energy_eV_per_atom": -0.701, "energy_above_hull_meV_per_atom": 1, "cohesive_energy_eV_per_atom": 3.69, "band_gap_eV": 2.13, "gap_is_direct": true, "least_direct_gap_eV": 2.13, "density_g_per_cm3": 2.9, "volume_Å3_per_atom": 24.5, "magnetic_order": "antiferromagnetic", "kind_of_order_is_decided_in_this_method": true, "net_moment_μB_per_formula_unit": 0.0, "dimensions_of_bonding": 3, "is_polar": true, "nearest_neighbours_Å": {"P–S": 2.01, "P–Se": 2.29, "Cr–S": 2.42, "Rb–S": 3.45}, "neighbours": {"Rb": "8 S at 3.45 to 3.84 Å and 2 Se at 3.46 Å [2 more S at 4.32 Å]", "Cr": "6 S (2 at 2.42, 2 at 2.43 and 2 at 2.44 Å) [CrS₆ octahedron, angles 83 to 103°]", "P": "3 S (1 at 2.01, 1 at 2.02 and 1 at 2.03 Å) and 1 Se at 2.29 Å", "Se": "2 P at 2.29 Å (105° apart) and 2 Rb at 3.46 Å", "S1 and S3": "1 P at 2.01 to 2.02 Å, 1 Cr at 2.43 to 2.44 Å (P–S–Cr 86 to 116°) and 1 Rb at 3.45 to 3.46 Å", "S2": "1 P at 2.03 Å, 1 Cr at 2.42 Å (P–S–Cr 86°) and 2 Rb at 3.76 and 3.84 Å"}, "shortest_distances_of_other_pairs_Å": {"Rb–P": 4.15}, "lowest_mixture_of_other_formulas": [{"formula": "RbCrP2S7", "space_group": "C2", "share_of_atoms": 0.857, "formation_energy_eV_per_atom": -0.731, "structure_is_from": "OQMD"}, {"formula": "CrPSe4", "space_group": "C2/m", "share_of_atoms": 0.078, "formation_energy_eV_per_atom": -0.424, "structure_is_by_analogy": true}, {"formula": "RbPSe3", "space_group": "P3_121", "share_of_atoms": 0.065, "formation_energy_eV_per_atom": -0.645, "structure_is_from": "the Materials Project"}], "energy_above_that_mixture_meV_per_atom": 1}, "notes_on_the_results": {"notes": ["DFT reaches this structure both by itself and after a learned potential has taken the relaxation's first steps. No distortion of lower symmetry was looked for, except any that an order of spins or orbitals brings, so the crystal may be unstable against one.", "Through its 6 S, Cr shares edges with 2 P, and corners with 2 P. Through its 1 Se and 3 S, P shares an edge with 1 Cr, and corners with 1 Cr and 1 P (P–Se–P 105°). That count leaves out Rb."], "on_the_method": {"known_error": "On compounds with a large volume per atom in our tests, it missed measured formation enthalpies by 0.06 eV per atom and volumes by 1.7% on average. Its competing phases and elements may have used any of our builds. Put on one zero, their energies agreed within 0.13 meV per atom in nine of ten, but about one magnetic run in fifty ended in another state."}}, "run_times": {"relaxation_and_ground_state": ["The learned potential PET-OMat, first guess at the structure, which DFT may not use (11 atoms): 7 s on 4 vCPUs (AMD EPYC).", "r²SCAN+rVV10 single point, 10 runs: from 7 s (11 atoms, 24 k-points, light settings) to 19 s (11 atoms, 36 k-points, spin-polarised) on 4 vCPUs (AMD EPYC), summing to 2.2 min.", "r²SCAN+rVV10 single point, 4 runs (spin-polarised): from 7 s (22 atoms, 12 k-points, light settings) to 19 s (22 atoms, 75 k-points) on 16 vCPUs (AMD EPYC), summing to 51 s.", "r²SCAN+rVV10 relaxation, 2 runs (11 atoms, spin-polarised): 10 s (24 k-points, 6 steps) and 22 s (36 k-points, 8 steps) on 16 vCPUs (AMD EPYC).", "r²SCAN+rVV10 single point with band energies, 2 runs (22 atoms, 75 k-points, spin-polarised): 34 s (bands at 43 k-points) and 45 s (bands at 69 k-points) on 16 vCPUs (AMD EPYC).", "Together these used 52 vCPU-minutes."]}}